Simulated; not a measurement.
{"formula": "Fe2CoSi", "space_group": "Immm", "property": "electric field gradients and quadrupole couplings", "method": {"name": "r²SCAN", "program": "dft", "known_error": "In our tests on 74 crystals, none a known magnet or with a U, 83 quadrupole couplings lay typically 10% from the measured ones, but small ones can be far off, and in four salts with nearly degenerate d orbitals Fe's Mössbauer splittings were mostly 1.6 to 3 times too large."}, "notes": ["The gradients are for atoms at rest. Vzz is the tensor's principal value of largest size. A coupling is the size of eQVzz/h, for the isotope's tabulated quadrupole moment Q (Stone, IAEA, INDC(NDS)-0833, 2021).", "The gradients are those of the magnetic state, whose order, uneven filling of the orbitals or slight distortion can give a site a gradient or an asymmetry that the structure's symmetry forbids. Where it makes a site's atoms differ, the largest is given. An NQR line leaves out the hyperfine field of that order, which would split it.", "The remaining notes are on the crystal's structure and ground state.", "r²SCAN puts the magnetic metals Cr, Fe and Co too low in energy beside many of their compounds, so one that has been made can seem unstable, most of all where that element is among its competing phases.", "r²SCAN can give a metal moments that are too large, or that the real one lacks, and can choose the wrong order."], "caution": "Some of these results are doubtful; see the notes after them.", "structure": {"cell": {"a": 2.896, "b": 3.879, "c": 7.921}, "sites": [["Fe", "4i", 0, 0, 0.2469], ["Co", "2b", 0, 0.5, 0.5], ["Si", "2d", 0.5, 0, 0.5]], "relaxed_in": "r²SCAN", "starting_structure": "a calculated one from the Alexandria database"}, "values": {"sites": {"Fe": {"Vzz_1e21_V_per_m2": 3.73, "asymmetry": 0.2}, "Co": {"Vzz_1e21_V_per_m2": 4.38, "asymmetry": 0.08, "Vzz_axis": "along a", "isotope": "59Co", "quadrupole_coupling_size_MHz": 44.5, "highest_NQR_line_MHz": 9.53}, "Si": {"Vzz_1e21_V_per_m2": 1.95, "asymmetry": 0.01}}}, "ground_state": {"method": "r²SCAN", "program": "dft", "energy_above_hull_meV_per_atom": 78, "magnetic_order": "ferromagnetic"}, "notes_on_the_results": {"notes": ["By Löwdin's projections, Co's d orbitals hold 7.90 electrons, and dxy + dx²−y² − (dxz + dyz)/2 − dz² is +0.11, with z along the axis of Vzz. These counts move charge from anions to cations, so they compare only between sites with like neighbours, and to about 0.03 electron. A positive imbalance makes Vzz more positive, but uneven p orbitals, which aren't counted, often outweigh it.", "At Fe and Si, a coarser mesh of k-points may change the gradient by up to a quarter, or by 0.04 × 10²¹ V/m² where it is small.", "The remaining notes are on the crystal's structure and ground state.", "Another structure of this formula, one from the Materials Project in space group F-43m, lies 65 meV per atom below the crystal."]}, "run_times": {"this_property": ["r²SCAN single point with electric field gradients, 2 runs (4 atoms, spin-polarised): 37 s (9,720 k-points) and 1.9 min (24,000 k-points) on 16 vCPUs.", "r²SCAN single point (4 atoms, 5,488 k-points, spin-polarised): 51 s on 16 vCPUs (Intel Xeon).", "Together these used 54 vCPU-minutes."]}}